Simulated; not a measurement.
{"subject": "SiGe with O on 6.25% of the Ge sites (1.5×10²¹ cm⁻³)", "series": ["Dopants on 6.25% of the Ge sites of SiGe (1.5×10²¹ cm⁻³)", "O on Ge in SiGe"], "host": {"name": "SiGe", "space_group": "F-43m", "conventional_vectors_ang": {"a": [5.547, 0.0, 0.0], "b": [0.0, 5.547, 0.0], "c": [0.0, 0.0, 5.547]}, "about": "Its lattice was relaxed beforehand in our DFT code, with r²SCAN. It's an ordered model of an alloy whose real crystals are usually disordered.", "conduction_edge_at": "0.83 of the way from Γ to X", "valence_edge_at": "Γ"}, "cell": {"about": "One neutral dopant in a periodic cell with the undoped lattice, so the dopants form an ordered array, all of them substitutional, with no pairs, clusters or compensating defects. It doesn't show whether so much can be dissolved, or how much of it would be active in a real sample. In particular, one neutral dopant can't form a negative DX centre by taking another's electron.", "formula": "Ge15Si16O", "nearest_dopants_apart_ang": 9.6, "vectors_ang": [[-5.547, 5.547, 5.547], [5.547, -5.547, 5.547], [5.547, 5.547, -5.547]]}, "structure": {"method": "r²SCAN in VASP 6.6.1 (our patched build), on a k-mesh of 3×3×3, through Γ, with our own optimiser. PBEsol first relaxed 6 starts with no symmetry in a cell of 64 atoms: the dopant on its site, with its neighbours moved out or in, with a bond broken in either of two ways, and shaken. r²SCAN then relaxed the lowest few there, each with the symmetry that it nearly had, and the best once more with no symmetry and a bond stretched. The lowest, and up to three others that might be lower at this concentration, were then relaxed in this cell. A form with less symmetry is taken only if it's lower by about 0.03 eV. In r²SCAN, a dopant whose valence differs from the replaced atom's began with a moment, and unless one is given lost it, or was lower without it. A hybrid's own relaxation, which wasn't run, might trap a carrier that this leaves free.", "known_error": "The search can miss a lower form for a dopant with two or more spare electrons. ", "site": "Ge site, beside 4 Si", "point_group": "mm2", "keeps_the_site's_symmetry": false, "dopant's_move_ang": 1.18, "bonds_ang": ["Si 1.684", "Si 1.684", "Si 3.094", "Si 3.094"], "the_replaced_atom's_bonds_ang": ["Si 2.402", "Si 2.402", "Si 2.402", "Si 2.402"], "atoms_near_the_dopant_ang": ["O 0.000 0.000 0.000", "Si -1.155 0.406 -1.155", "Si 1.155 0.406 1.155", "Si 1.086 -2.686 -1.086", "Si -1.086 -2.686 1.086", "Ge 0.015 1.695 -2.799", "Ge 2.799 1.695 -0.015", "Ge -2.799 1.695 0.015", "Ge -0.015 1.695 2.799", "Si 1.487 3.065 -1.487", "Si -1.487 3.065 1.487", "Ge 2.565 -1.170 2.565", "Ge -2.565 -1.170 -2.565", "Ge -2.562 -1.205 2.562", "Ge 2.562 -1.205 -2.562"], "notes": ["Here the host is distorted throughout the cell, which changes its bands too."]}, "lattice_strain": {"method": "r²SCAN in VASP 6.6.1 (our patched build): the doped cell's stress, less the undoped cell's and corrected for the plane waves' cutoff and the forces left on its atoms, over the host's stiffness. This is the strain that would free the cell, to first order, averaged over the dopant's orientations. It includes the free carriers' own effect. The bands below are at the undoped lattice, and the gap's further change is the undoped host's under this strain, in r²SCAN.", "known_error": "Against measured lattices, for 17 dopants in Si, Ge, diamond, GaAs, GaSb and two oxides, the median error in the strain over the dopants' density was 0.25 Å³, or 9%, with every sign right, which passed our check. In those oxides, Nb's in SrTiO₃ was 1% too large, and Sn's in In₂O₃ 37% too small. It has no layered host.", "mean_linear_strain_percent": -0.803, "linear_strain_over_the_dopants'_density_ang3": -5.48, "gap's_further_change_eV": -0.037}, "bands": {"method": "Each method is a self-consistent run in VASP 6.6.1 (our patched build) on the structure above, with a Gaussian smearing of 0.08 eV and no spin–orbit coupling. Our own script unfolds its orbitals by projecting them on the host's Bloch states. A doped cell's band edge is where most of the weight of the host's edge state has gone, so the dopant's own states may lie in the gap beyond it. Where the dopant splits degenerate states, an edge or valley is the mean of those that fold onto one k-point of the cell. Changes are from the same cell with no dopant, and an edge's own shift is against the mean potential at the cores of the host's atoms beyond the dopant's neighbours. A share on an atom is that of the weight within all the atoms' spheres. Carriers count as free where over half of their orbital (or 35%, if that gives a whole number of them) lies on the host's few states nearest the edge, or nearly all on its nearest dozen, and the edge itself holds some. Two filled orbitals that share one such state evenly count as one. The plane waves reach 430 eV, with the PAW files Ge_GW, O_GW and Si_GW. Levels are from the doped cell's valence edge, and their ranges are over the k-points that were run. The dopant's own are the states with over a quarter of their weight on it, within the energies that were looked at. For these levels, an edge that isn't well defined is taken as the undoped cell's, aligned by the potential at the cores, or, in a cell with no free carriers or partly filled band, as its lowest empty level, if that is higher.", "known_error": "Which of a dopant's carriers are bound, and its own levels, weren't checked against measurements, and one dopant in a cell can't be a mixture of charge states. Mo on 6.25% of In₂O₃'s In sites has no free electrons here in HSE06, though measured Mo-doped films have 2 to 5×10²⁰ cm⁻³. In our tests on F in ZnO and Al in Si, a cutoff of 620 eV with finer grids moved the meta-GGAs' change of gap, Fermi level and mass by at most 1%. For Al in 54 atoms of Si, a finer k-mesh moved HSE06's by 3%, 1% and under 1%. The array's shape matters. For 147 dopants in two shapes of cell, scaled to one concentration, r²SCAN's change of gap differed by a median of 0.012 eV (28% of it), and for one in ten by over 0.04 eV, or more than its own size. ", "HSE06, a screened hybrid": {"k_mesh": "2×2×2, shifted off Γ", "spin": "It was run without spin.", "outcome": "It gives no free carriers.", "undoped_gap_eV": 1.091, "conduction_edge": {"shift_eV": -0.036, "weight_kept_percent": 84, "on_the_dopant_percent": 2.9}, "valence_edge": {"note": "It isn't well defined, since the dopant spreads its weight over levels that lie well apart.", "split_between": [{"shift_eV": -0.388, "weight_percent": 40}, {"shift_eV": 0.151, "weight_percent": 28}, {"shift_eV": 1.231, "weight_percent": 14}]}, "gap_between_the_cell's_filled_and_empty_bands_at_the_k_points_run_eV": 0.437, "next_valleys": [{"band": "conduction", "at": "L", "from_the_edge_when_undoped_eV": 0.426, "change_eV": null}], "valence_band_at_the_level_that_one_hole_for_each_dopant_would_reach": {"slope_over_the_undoped_band's": 0.93, "at_each_pair_of_k_points": [1.15, 0.82, 0.77, 1.05], "with_only_the_seven_nearest_put_down_to_the_array": 0.9, "with_the_array's_own_slowing": 0.79, "weight_kept_percent": 66, "on_the_dopant_percent": 0.9, "mostly_in_its_shell": "p", "on_the_replaced_atom_when_undoped_percent": 3.7}, "impurity_bands_in_the_gap": [{"range_at_its_few_k_points_eV": [0.59, 1.11], "on_the_dopant_percent": 1, "on_its_neighbours_percent": 42, "can_hold_electrons": 2}], "energies_looked_at_eV": [-1.4, 3.1], "notes": ["Its k-mesh is too coarse to give a wide band's mean level or filling, and may part one such band into several entries."]}, "r²SCAN, a meta-GGA": {"k_mesh": "6×6×6, shifted off Γ", "spin": "It was run without spin.", "outcome": "The dopant mixes so strongly with the host's valence band that its holes are neither clearly free nor clearly bound, so they are given no number, Fermi level or mass.", "undoped_gap_eV": 0.774, "conduction_edge": {"shift_eV": -0.042, "weight_kept_percent": 83, "on_the_dopant_percent": 3.2}, "valence_edge": {"note": "It isn't well defined, since the dopant spreads its weight over levels that lie well apart.", "split_between": [{"shift_eV": -0.399, "weight_percent": 37}, {"shift_eV": 0.118, "weight_percent": 26}, {"shift_eV": 0.935, "weight_percent": 16}]}, "gap_between_the_cell's_filled_and_empty_bands_at_the_k_points_run_eV": 0.047, "next_valleys": [{"band": "conduction", "at": "L", "from_the_edge_when_undoped_eV": 0.421, "change_eV": null}], "impurity_bands_in_the_gap": [{"mean_eV": 0.46, "range_eV": [0.17, 0.91], "filled_percent": 0, "on_the_dopant_percent": 2, "on_its_neighbours_percent": 40, "can_hold_electrons": 2}], "energies_looked_at_eV": [-0.9, 2.7]}, "TASK, a meta-GGA made for band gaps": {"k_mesh": "6×6×6, shifted off Γ", "spin": "It was run without spin.", "outcome": "The dopant mixes so strongly with the host's valence band that its holes are neither clearly free nor clearly bound, so they are given no number, Fermi level or mass.", "undoped_gap_eV": 1.106, "conduction_edge": {"shift_eV": -0.076, "weight_kept_percent": 82, "on_the_dopant_percent": 3.2}, "valence_edge": {"note": "It isn't well defined, since the dopant spreads its weight over levels that lie well apart.", "split_between": [{"shift_eV": -0.43, "weight_percent": 38}, {"shift_eV": 0.14, "weight_percent": 28}, {"shift_eV": 1.138, "weight_percent": 16}]}, "gap_between_the_cell's_filled_and_empty_bands_at_the_k_points_run_eV": 0.185, "next_valleys": [{"band": "conduction", "at": "L", "from_the_edge_when_undoped_eV": 0.541, "change_eV": null}], "impurity_bands_in_the_gap": [{"mean_eV": 0.62, "range_eV": [0.33, 1.08], "filled_percent": 0, "on_the_dopant_percent": 2, "on_its_neighbours_percent": 42, "can_hold_electrons": 2}], "energies_looked_at_eV": [-1.0, 3.0]}, "LAK, a meta-GGA made for gaps and bonding": {"k_mesh": "6×6×6, shifted off Γ", "spin": "It was run without spin.", "outcome": "It gives no free carriers.", "undoped_gap_eV": 1.112, "conduction_edge": {"shift_eV": -0.064, "weight_kept_percent": 81, "on_the_dopant_percent": 3.3}, "valence_edge": {"note": "It isn't well defined, since the dopant spreads its weight over levels that lie well apart.", "split_between": [{"shift_eV": -0.367, "weight_percent": 39}, {"shift_eV": 0.153, "weight_percent": 28}, {"shift_eV": 1.114, "weight_percent": 16}]}, "gap_between_the_cell's_filled_and_empty_bands_at_the_k_points_run_eV": 0.244, "next_valleys": [{"band": "conduction", "at": "L", "from_the_edge_when_undoped_eV": 0.451, "change_eV": null}], "impurity_bands_in_the_gap": [{"mean_eV": 0.66, "range_eV": [0.4, 1.11], "filled_percent": 0, "on_the_dopant_percent": 2, "on_its_neighbours_percent": 43, "can_hold_electrons": 2}], "energies_looked_at_eV": [-0.9, 3.0]}, "agreement": "The methods that give one agree on the number of free carriers."}, "run_times": ["PBEsol relaxation of a doped cell in VASP, 6 runs (64 atoms): 224 to 730 s each on 8 vCPUs (AMD EPYC, Intel Xeon).", "r²SCAN relaxation of a doped cell in VASP, 3 runs (64 atoms): 399 to 1,047 s each on 32 vCPUs (AMD EPYC, Intel Xeon).", "r²SCAN relaxation of a doped cell in VASP, 2 runs (64 atoms): 600 to 708 s each on 16 vCPUs (AMD EPYC, Intel Xeon).", "r²SCAN relaxation of a doped cell in VASP (32 atoms): 1,074 s on 8 vCPUs (AMD EPYC).", "r²SCAN bands of the doped cell in VASP (32 atoms): 845 s on 16 vCPUs (AMD EPYC).", "r²SCAN stress of the doped cell in VASP (32 atoms): 1,126 s on 16 vCPUs (AMD EPYC).", "r²SCAN stress of the undoped cell in VASP (32 atoms): 654 s on 8 vCPUs (AMD EPYC).", "r²SCAN bands of the undoped cell in VASP (32 atoms): 261 s on 16 vCPUs (Intel Xeon).", "TASK bands of the doped cell in VASP (32 atoms): 667 s on 16 vCPUs (AMD EPYC).", "TASK bands of the undoped cell in VASP (32 atoms): 393 s on 16 vCPUs (AMD EPYC).", "LAK bands of the doped cell in VASP (32 atoms): 553 s on 16 vCPUs (AMD EPYC).", "LAK bands of the undoped cell in VASP (32 atoms): 275 s on 16 vCPUs (AMD EPYC).", "HSE06 bands of the doped cell in VASP (32 atoms): 872 s on 16 vCPUs (AMD EPYC).", "HSE06 bands of the undoped cell in VASP (32 atoms): 710 s on 16 vCPUs (AMD EPYC).", "HSE06 bands of the undoped cell with carriers in a uniform background in VASP (32 atoms): 819 s on 16 vCPUs (AMD EPYC)."]}